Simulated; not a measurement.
{"formula": "Y2SiI2", "space_group": "R-3m", "property": "relaxed structure and formation energy", "method": {"name": "r²SCAN+rVV10", "program": "our DFT code", "known_error": "On layered crystals in our tests, it missed measured formation enthalpies by 0.08 eV per atom and volumes by 1.9% on average. Its competing phases and elements may have used any of our builds. Put on one zero, their energies agreed within 0.13 meV per atom in nine of ten, but about one magnetic run in fifty ended in another state."}, "notes": ["The values with spin–orbit coupling rest on a further run, with no atom moved. All the others leave it out. In our tests on six compounds, our DFT code and VASP differed by 0.01 eV per atom on average in the coupling's effect on the formation energy.", "The hull is built from a list of measured and predicted phases of these elements, in the same method. Most of those were relaxed by a learned potential and then loosely by DFT, which in a few left the potential's cell as it was.", "In our tests the cohesive energies of 22 transition metals missed by 0.4 eV per atom on average, and a compound carries its elements' errors in proportion.", "Our list of phases has no other structure of this formula, so none was compared."], "caution": "Some of these results are doubtful; see the notes after them.", "structure": {"cell": {"a": 4.203, "c": 31.662}, "sites": [["Y", "6c", 0, 0, 0.3824], ["Si", "3a", 0, 0, 0], ["I", "6c", 0, 0, 0.221]], "relaxed_in": "r²SCAN+rVV10", "before_relaxation": {"source": "a calculated one, made by putting other elements into a structure from the Materials Project or the Crystallography Open Database and relaxing it with the learned potential PET-OMat", "space_group": "R-3m", "cell": {"a": 4.22, "c": 33.981}, "sites": [["Y", "6c", 0, 0, 0.3791], ["Si", "3a", 0, 0, 0], ["I", "6c", 0, 0, 0.2284]]}}, "values": {"formation_energy_eV_per_atom": -1.351, "energy_above_hull_meV_per_atom": 0, "cohesive_energy_eV_per_atom": 4.63, "band_gap_eV": 0.25, "gap_is_direct": false, "least_direct_gap_eV": 0.64, "density_g_per_cm3": 4.73, "volume_Å3_per_atom": 32.29, "magnetic_order": "none", "formation_energy_with_spin_orbit_eV_per_atom": -1.34, "band_gap_with_spin_orbit_eV": 0.17, "least_direct_gap_with_spin_orbit_eV": 0.64, "dimensions_of_bonding": 2, "is_polar": false, "nearest_neighbours_Å": {"Y–Si": 2.88, "Y–I": 3.15}, "neighbours": {"Y": "3 Si at 2.88 Å and 3 I at 3.15 Å", "Si": "6 Y at 2.88 Å [octahedron, angles 86 to 94°]", "I": "3 Y at 3.15 Å"}, "shortest_distances_of_other_pairs_Å": {"Y–Y": 3.94}, "lowest_mixture_of_other_formulas": [{"formula": "Y4SiI6", "space_group": "Pbam", "share_of_atoms": 0.733, "formation_energy_eV_per_atom": -1.458, "structure_is_by_analogy": true}, {"formula": "YSi", "space_group": "Cmcm", "share_of_atoms": 0.267, "formation_energy_eV_per_atom": -0.925, "structure_is_from": "the Materials Project"}], "energy_above_that_mixture_meV_per_atom": -35}, "notes_on_the_results": {"notes": ["DFT reaches this structure both by itself and after a learned potential has taken the relaxation's first steps. No distortion of lower symmetry was looked for, except any that an order of spins or orbitals brings, so the crystal may be unstable against one.", "With a gap as narrow as this crystal's, r²SCAN+rVV10 can put the wrong valley lowest, as it does in Ge.", "Through its 3 I, Y shares corners with 6 Y (Y–I–Y 84°). That count leaves out Si.", "The strongest bonds, judged by their lengths, form layers, and the shortest contact between those is I–I at 4.21 Å.", "The formation energy is relative to hcp Y (ferromagnetic in r²SCAN+rVV10, unlike the real metal; the moments lower that metal by about 40 meV per Y atom), diamond Si and solid I₂.", "The relaxed crystal is itself among the listed phases, one built by analogy with a form of Y₂GeI₂.", "No moments survive from a start with parallel spins.", "The band gap is indirect, from Γ to the zone-boundary point k = (0.5, 0, 0.5). The least direct gap lies at the zone-boundary point k = (0.5, 0, 0.5). Here k is in the reciprocal axes of the conventional cell.", "In r²SCAN+rVV10, a gap as narrow as this crystal's is often half the real one, or less."]}, "run_times": {"relaxation_and_ground_state": ["The learned potential PET-MAD, first guess at the structure, which DFT may not use (5 atoms): 16 s on 4 vCPUs (AMD EPYC).", "Our DFT code, r²SCAN+rVV10 single point, 6 runs (5 atoms): from 4 s (100 k-points, light settings) to 8 s (100 k-points, spin-polarised, light settings) on 4 vCPUs, summing to 36 s.", "Our DFT code, r²SCAN+rVV10 relaxation, 4 runs (5 atoms): from 5 s (64 k-points, 4 steps) to 12 s (338 k-points, 4 steps) on 4 vCPUs, summing to 29 s.", "Our DFT code, r²SCAN+rVV10 single point with band energies, 2 runs (5 atoms, 169 k-points): 3 s (bands at 8 k-points) and 17 s (bands at 89 k-points) on 4 vCPUs.", "Our DFT code, r²SCAN+rVV10 single point (5 atoms, 100 k-points): 3 s on 4 vCPUs (Intel Xeon 6975P-C).", "Our DFT code, r²SCAN+rVV10+SOC single point with band energies (5 atoms, 100 k-points, bands at 8 k-points): 15 s on 4 vCPUs (Intel Xeon Platinum 8375C).", "Together these used 7.9 vCPU-minutes."]}}